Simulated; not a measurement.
{"formula": "Gd3SbO7", "space_group": "Cmcm", "property": "Mössbauer parameters", "of": {"nucleus": "121Sb"}, "method": {"name": "r²SCAN", "program": "dft", "known_error": "In our tests its isomer shifts missed 16 measured ones by 0.5 mm/s on average, and its quadrupole couplings missed 83 measured ones of various elements, three of them Sb's, by 10% in the median."}, "notes": ["The parameters are for atoms at rest. Velocities are for the γ ray of 37.13 keV. The coupling is eQVzz, for the ground level's tabulated quadrupole moment Q of −543 mb (Stone, IAEA, INDC(NDS)-0833, 2021).", "The hyperfine field rests on the calculated magnetic order, leaves out its orbital and dipolar parts, and isn't given as a value. At Sb in Pd₂MnSb it was 15% too large (Phys. Rev. C 13, OSTI 7362589).", "The isomer shift is against InSb, from the density at the nucleus by a straight line that is fitted to the measured shifts of 16 sites. In our tests that line put InSb itself at +0.47 mm/s, and not at zero. How well it ranks similar crystals hasn't been tested.", "Spin–orbit coupling is left out, which can move the gradients at and beside Gd and Sb. In our tests it moved some heavy elements' by next to nothing, and Bi's in Bi₂Se₃ by over half.", "The gradients are those of the magnetic state, whose order, uneven filling of the orbitals or slight distortion can give a site a gradient or an asymmetry that the structure's symmetry forbids.", "The remaining notes are on the crystal's structure and ground state.", "The gap in r²SCAN is typically 20 to 30% too narrow, by our tests.", "r²SCAN can choose the wrong magnetic order, or give one to a crystal that really has none."], "caution": "The crystal's structure or ground state is in some doubt; see the notes after the results.", "structure": {"cell": {"a": 7.505, "b": 10.64, "c": 7.556}, "sites": [["Gd", "4a", 0, 0, 0], ["Gd", "8g", 0.2343, 0.2659, 0.25], ["Sb", "4b", 0, 0.5, 0], ["O", "4c", 0, 0.1364, 0.25], ["O", "4c", 0, 0.4351, 0.25], ["O", "4c", 0, 0.8706, 0.25], ["O", "16h", 0.1939, 0.3765, 0.5296]], "relaxed_in": "r²SCAN", "starting_structure": "a calculated one from the Materials Project"}, "values": {"sites": {"Sb": {"isomer_shift_mm_per_s": 8.03, "quadrupole_coupling_mm_per_s": -5.86, "Vzz_1e21_V_per_m2": 13.4, "asymmetry": 0.32, "Vzz_axis": "along c", "contact_hyperfine_field_T": null}}}, "ground_state": {"method": "r²SCAN", "program": "dft", "energy_above_hull_meV_per_atom": 0, "magnetic_order": "antiferromagnetic", "kind_of_order_is_decided_in_this_method": false}, "notes_on_the_results": {"notes": ["At Sb the calculation gives a contact hyperfine field of size 0.7 T.", "By Löwdin's projections, Sb's valence shell holds 0.98 s and 1.77 p electrons, of which the p orbital along the axis of Vzz holds 0.58 electrons, and the two across it 0.60 each on average. These counts move charge from anions to cations, so they compare only between sites with like neighbours, and to about 0.03 electron. In our tests an imbalance of under 0.2 electron followed the gradient poorly. In a few test crystals an s electron was worth about −19 mm/s of shift, and a p electron +1.", "The remaining notes are on the crystal's structure and ground state.", "The magnetic order is undecided, since the lowest states are too close to rank with confidence."]}, "run_times": {"this_property": ["r²SCAN single point with electric field gradients (22 atoms, 128 k-points, spin-polarised): 95 s on 16 vCPUs (AMD EPYC).", "r²SCAN single point (22 atoms, 128 k-points, spin-polarised): 1.7 min on 16 vCPUs (AMD EPYC).", "Together these used 52 vCPU-minutes."]}}